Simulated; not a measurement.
{"formula": "Ag5Ni2F12", "space_group": "C2/m", "property": "refractive index and optical absorption", "method": {"name": "r²SCAN+U by independent particles, moved to HSE06's gap, without excitons, local fields, phonons or spin–orbit coupling", "program": "dft", "known_error": "We have no test on magnets, and in our tests on 54 other crystals with direct gaps over 1.2 eV, it missed the refractive index measured below the gap by 3% on average."}, "notes": ["HSE06 can hold up moments and open a false gap in a compound that is really a metal, as many with one d electron or a mixed valence are.", "The onsets share the error of HSE06's gap. In our tests on 44 magnetic insulators of 3d metals, HSE06 missed the measured gap, mostly an edge of absorption, by 0.7 eV on average, and was usually too wide.", "Coordinates of k are in the reciprocal axes of the conventional cell.", "The remaining notes are on the crystal's structure and ground state.", "r²SCAN+U can choose the wrong magnetic order, or give one to a crystal that really has none."], "caution": "Some of these results are doubtful; see the notes after them.", "structure": {"cell": {"a": 12.434, "b": 5.984, "c": 7.321, "beta": 105.37}, "sites": [["Ag", "2a", 0, 0, 0], ["Ag", "4i", 0.2917, 0, 0.6486], ["Ag", "4i", 0.3294, 0, 0.1265], ["Ni", "4h", 0, 0.2452, 0.5], ["F", "4i", 0.0354, 0, 0.3445], ["F", "4i", 0.4742, 0, 0.6637], ["F", "8j", 0.1341, 0.2407, 0.0471], ["F", "8j", 0.1606, 0.2651, 0.6477]], "relaxed_in": "r²SCAN+U (U = 2.4 eV on Ni)", "starting_structure": "a calculated one from the Alexandria database"}, "values": {"refractive_index_at_long_wavelengths": 2.24, "electronic_permittivity": 5.09, "refractive_index_at_589_nm": 1.82, "refractive_index_at_589_nm_by_polarisation": {"along b": 2.31, "at 22° from c": 1.49, "at 37° from a": 1.67}, "birefringence_at_long_wavelengths": 0.627, "birefringence_at_589_nm": 0.827, "abbe_number": null, "onset_of_direct_absorption_at_1_per_μm_eV": 1.51, "onset_above_band_gap_eV": 0.06, "onset_of_direct_absorption_at_10_per_μm_eV": 1.63, "direct_absorption_at_589_nm_per_μm": 25, "efficiency_of_an_ideal_solar_cell_0.5_μm_thick_by_direct_absorption_percent": 30.2}, "ground_state": {"method": "r²SCAN+U", "program": "dft", "energy_above_hull_meV_per_atom": 32, "magnetic_order": "ferrimagnetic", "kind_of_order_is_decided_in_this_method": false}, "notes_on_the_results": {"notes": ["Every transition is moved up by 1.14 eV, which makes the least direct gap 1.51 eV, as in HSE06. The band gap in HSE06 is 1.46 eV, and without a phonon or the flip of a spin nothing is absorbed between the two.", "The transition across r²SCAN+U's least direct gap, at a point near k = (0.23, 0.47, 0.29), is weak: its Kane energy 2|p|²/m is 0.02 eV, as a mean over polarisations. No transition at that point up to 3.0 eV higher has a mean Kane energy of 1 eV.", "The polarisations' onsets lie close together: their spread, from where one reaches 1 per μm to where all do, is 0.04 eV.", "Up to 9 eV, the mean ε₂, smoothed, has peaks of 10 at 1.8 eV and 1.2 at 5.3 eV.", "Light of 589 nm lies above the direct gap, so the index there is the real part of a complex one, which we haven't tested and which can change fast with the wavelength. The mean index doesn't rise from 656 nm to 486, where it is 2.07 and 1.40, so it has no Abbe number.", "The mean indices, the absorption, its onsets and the efficiency are from n and k averaged over the three principal polarisations, whose permittivities are the eigenvalues of the complex tensor. The electronic permittivity is the mean of those eigenvalues in the static limit, and so needn't be the mean index squared. At 589 nm the three polarisations have indices of 1.50, 1.66 and 2.31, and coefficients 4πk/λ of 23, 5.9 and 45 per μm. Where the polarisations differ much, a real film or powder can be far from their mean, depending on its grains' size and orientation.", "Sunlight (AM1.5G) offers 30.6 mA/cm² above the band gap of 1.46 eV, of which a film 500 nm thick on a mirror, with no reflection at its front, absorbs 28.4 by direct transitions. With only the radiative loss of a perfect absorber with that gap, a film's efficiency would be 30.2%. That is as uncertain as the absorption near the edge.", "The shift exceeds the gap that it corrects, so the strength of the absorption near the edge is uncertain. Where that absorption is strong, the index is uncertain too, even at long wavelengths. In a magnet one shift for all transitions is crude, and those within an ion's own shell, which colour many such crystals, are missing.", "The remaining notes are on the crystal's structure and ground state.", "The magnetic order is undecided, since the lowest states are too close to rank with confidence.", "The gap depends on the order: in r²SCAN+U and on the same k-points, another state, with opposed spins and no net moment, has a gap that is 0.08 eV narrower.", "The crystal has moments on Ag, which has no U, and in our tests on such compounds the gap in r²SCAN+U was typically a third of HSE06's."]}, "run_times": {"this_property": ["HSE06 single point with band energies (19 atoms, 30 k-points, bands at 9 k-points, spin-polarised): 75 s on 16 vCPUs (AMD EPYC).", "r²SCAN+U single point with independent-particle optics, 2 runs (19 atoms, 180 k-points, spin-polarised): 76 s (1 k-point for the optics, 33 empty bands) and 16 min (67 empty bands) on 16 vCPUs (AMD EPYC).", "Together these used 5.0 vCPU-hours."]}}